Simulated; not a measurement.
{"series": "elimination from an adsorbed fragment, as the reaction changes (crystal: Si; face: (001)-2×1; cover of the other sites: H; top layers: with its top layer of Ge; bridging the two atoms of one dimer (Ge and Ge))", "what_changes": "the reaction", "about": "These values are gathered from the members' own records, and the series may have further members that aren't given here. A pair of members is compared in the methods that have both. The methods disagree on it if two put it in opposite orders, each by more than any stated margin, and it's otherwise too close to tell if one is within that margin. Signs are counted likewise. A percentage is null where the mean size is within the margin. Agreement between methods doesn't show that they're right.", "quantities": [{"quantity": "the barrier from the lowest earlier minimum on the surface to the saddle, in eV", "methods_and_checks": [{"for": ["GeH₂* → Ge* + H₂(g)"], "about": "Plane-wave PAW DFT on slabs in the DFT code, with no zero-point terms. A learned potential proposed the structures, r²SCAN+rVV10 converged them, and any other method is a single point on those. This sort of step hasn't been checked against measurements. Where 17 of our saddles' energies from the gas were set against experiments, mostly for small molecules on silicon and metals, r²SCAN+rVV10 was off by 0.38 eV on average (70% of their mean size), and too low in 16. On the same structures the error was 0.30 eV (55%) in rev-vdW-DF2, 0.28 eV (51%) in RPBE. RPBE has no dispersion term, so can put a state that dispersion binds, as it does a large adsorbed molecule, far too high. The methods' agreement is therefore also counted without it."}, {"for": ["SiHCl* → Si* + HCl(g)", "SiH₂* → Si* + H₂(g)"], "about": "Plane-wave PAW DFT on slabs in the DFT code, with no zero-point terms. A learned potential proposed the structures, r²SCAN+rVV10 converged them, and any other method is a single point on those. This sort of step hasn't been checked against measurements. Where 17 of our saddles' energies from the gas were set against experiments, mostly for small molecules on silicon and metals, r²SCAN+rVV10 was off by 0.38 eV on average (70% of their mean size), and too low in 16. On the same structures the error was 0.30 eV (55%) in rev-vdW-DF2, 0.28 eV (51%) in RPBE. RPBE has no dispersion term, so can put a state that dispersion binds, as it does a large adsorbed molecule, far too high. The methods' agreement is therefore also counted without it. A value “on a cluster” is a hybrid's on the slab, corrected to the named method on a cluster that is cut from it, and so isn't independent of that hybrid's."}], "members": [{"member": "GeH₂* → Ge* + H₂(g)", "note": "No path was found."}, {"member": "SiHCl* → Si* + HCl(g)", "r²SCAN+rVV10": 2.63, "CCSD(T) on a cluster": 2.79, "HSE06-D3(BJ)": 2.64, "rev-vdW-DF2": 2.38, "RPBE": 2.37, "ωB97M-V on a cluster": 2.78}, {"member": "SiH₂* → Si* + H₂(g)", "note": "Its own record lists a doubt.", "r²SCAN+rVV10": 1.81, "CCSD(T) on a cluster": 1.92, "HSE06-D3(BJ)": 1.77, "rev-vdW-DF2": 1.66, "RPBE": 1.69, "ωB97M-V": 1.83}], "agreement": {"margin": 0.03, "all methods but CCSD(T) on a cluster and RPBE and ωB97M-V on a cluster": {"on_each_member's_sign": {"agree": 2, "disagree": 0}, "on_each_pair's_order": {"agree": 1, "disagree": 0}}, "all methods": {"on_each_member's_sign": {"agree": 2, "disagree": 0}, "on_each_pair's_order": {"agree": 1, "disagree": 0}}, "HSE06-D3(BJ) against r²SCAN+rVV10": {"on_each_member's_sign": {"agree": 2, "disagree": 0}, "on_each_pair's_order": {"agree": 1, "disagree": 0}, "mean_difference": -0.015, "mean_absolute_difference_as_percent_of_the_mean_size": 1.1, "mean_absolute_difference_in_changes_between_members_as_percent_of_their_mean_size": 6.1}, "rev-vdW-DF2 against r²SCAN+rVV10": {"on_each_member's_sign": {"agree": 2, "disagree": 0}, "on_each_pair's_order": {"agree": 1, "disagree": 0}, "mean_difference": -0.2, "mean_absolute_difference_as_percent_of_the_mean_size": 9.0, "mean_absolute_difference_in_changes_between_members_as_percent_of_their_mean_size": 12.2}, "CCSD(T) on a cluster against r²SCAN+rVV10": {"on_each_member's_sign": {"agree": 2, "disagree": 0}, "on_each_pair's_order": {"agree": 1, "disagree": 0}, "mean_difference": 0.135, "mean_absolute_difference_as_percent_of_the_mean_size": 6.1, "mean_absolute_difference_in_changes_between_members_as_percent_of_their_mean_size": 6.1}, "RPBE against r²SCAN+rVV10": {"on_each_member's_sign": {"agree": 2, "disagree": 0}, "on_each_pair's_order": {"agree": 1, "disagree": 0}, "mean_difference": -0.19, "mean_absolute_difference_as_percent_of_the_mean_size": 8.6, "mean_absolute_difference_in_changes_between_members_as_percent_of_their_mean_size": 17.1}}}, {"quantity": "the largest rise on the whole way from the reactants to the products, any desorption included, in eV", "methods_and_checks": [{"for": ["GeH₂* → Ge* + H₂(g)"], "about": "Plane-wave PAW DFT on slabs in the DFT code, with no zero-point terms. A learned potential proposed the structures, r²SCAN+rVV10 converged them, and any other method is a single point on those. This sort of step hasn't been checked against measurements. Where 17 of our saddles' energies from the gas were set against experiments, mostly for small molecules on silicon and metals, r²SCAN+rVV10 was off by 0.38 eV on average (70% of their mean size), and too low in 16. On the same structures the error was 0.30 eV (55%) in rev-vdW-DF2, 0.28 eV (51%) in RPBE. RPBE has no dispersion term, so can put a state that dispersion binds, as it does a large adsorbed molecule, far too high. The methods' agreement is therefore also counted without it."}, {"for": ["SiHCl* → Si* + HCl(g)", "SiH₂* → Si* + H₂(g)"], "about": "Plane-wave PAW DFT on slabs in the DFT code, with no zero-point terms. A learned potential proposed the structures, r²SCAN+rVV10 converged them, and any other method is a single point on those. This sort of step hasn't been checked against measurements. Where 17 of our saddles' energies from the gas were set against experiments, mostly for small molecules on silicon and metals, r²SCAN+rVV10 was off by 0.38 eV on average (70% of their mean size), and too low in 16. On the same structures the error was 0.30 eV (55%) in rev-vdW-DF2, 0.28 eV (51%) in RPBE. RPBE has no dispersion term, so can put a state that dispersion binds, as it does a large adsorbed molecule, far too high. The methods' agreement is therefore also counted without it. A value “on a cluster” is a hybrid's on the slab, corrected to the named method on a cluster that is cut from it, and so isn't independent of that hybrid's."}], "members": [{"member": "GeH₂* → Ge* + H₂(g)", "note": "No path was found."}, {"member": "SiHCl* → Si* + HCl(g)", "r²SCAN+rVV10": 2.63, "CCSD(T) on a cluster": 2.79, "HSE06-D3(BJ)": 2.64, "rev-vdW-DF2": 2.38, "RPBE": 2.37, "ωB97M-V on a cluster": 2.78}, {"member": "SiH₂* → Si* + H₂(g)", "note": "Its own record lists a doubt.", "r²SCAN+rVV10": 1.81, "CCSD(T) on a cluster": 1.92, "HSE06-D3(BJ)": 1.77, "rev-vdW-DF2": 1.66, "RPBE": 1.69, "ωB97M-V": 1.83}], "agreement": {"margin": 0.03, "all methods but CCSD(T) on a cluster and RPBE and ωB97M-V on a cluster": {"on_each_member's_sign": {"agree": 2, "disagree": 0}, "on_each_pair's_order": {"agree": 1, "disagree": 0}}, "all methods": {"on_each_member's_sign": {"agree": 2, "disagree": 0}, "on_each_pair's_order": {"agree": 1, "disagree": 0}}, "HSE06-D3(BJ) against r²SCAN+rVV10": {"on_each_member's_sign": {"agree": 2, "disagree": 0}, "on_each_pair's_order": {"agree": 1, "disagree": 0}, "mean_difference": -0.015, "mean_absolute_difference_as_percent_of_the_mean_size": 1.1, "mean_absolute_difference_in_changes_between_members_as_percent_of_their_mean_size": 6.1}, "rev-vdW-DF2 against r²SCAN+rVV10": {"on_each_member's_sign": {"agree": 2, "disagree": 0}, "on_each_pair's_order": {"agree": 1, "disagree": 0}, "mean_difference": -0.2, "mean_absolute_difference_as_percent_of_the_mean_size": 9.0, "mean_absolute_difference_in_changes_between_members_as_percent_of_their_mean_size": 12.2}, "CCSD(T) on a cluster against r²SCAN+rVV10": {"on_each_member's_sign": {"agree": 2, "disagree": 0}, "on_each_pair's_order": {"agree": 1, "disagree": 0}, "mean_difference": 0.135, "mean_absolute_difference_as_percent_of_the_mean_size": 6.1, "mean_absolute_difference_in_changes_between_members_as_percent_of_their_mean_size": 6.1}, "RPBE against r²SCAN+rVV10": {"on_each_member's_sign": {"agree": 2, "disagree": 0}, "on_each_pair's_order": {"agree": 1, "disagree": 0}, "mean_difference": -0.19, "mean_absolute_difference_as_percent_of_the_mean_size": 8.6, "mean_absolute_difference_in_changes_between_members_as_percent_of_their_mean_size": 17.1}}}, {"quantity": "the reaction energy, in eV", "methods_and_checks": [{"for": ["GeH₂* → Ge* + H₂(g)"], "about": "Plane-wave PAW DFT on slabs in the DFT code, with no zero-point terms. A learned potential proposed the structures, r²SCAN+rVV10 converged them, and any other method is a single point on those. This sort of step hasn't been checked against measurements. Where 17 of our saddles' energies from the gas were set against experiments, mostly for small molecules on silicon and metals, r²SCAN+rVV10 was off by 0.38 eV on average (70% of their mean size), and too low in 16. On the same structures the error was 0.30 eV (55%) in rev-vdW-DF2, 0.28 eV (51%) in RPBE. RPBE has no dispersion term, so can put a state that dispersion binds, as it does a large adsorbed molecule, far too high. The methods' agreement is therefore also counted without it."}, {"for": ["SiHCl* → Si* + HCl(g)", "SiH₂* → Si* + H₂(g)"], "about": "Plane-wave PAW DFT on slabs in the DFT code, with no zero-point terms. A learned potential proposed the structures, r²SCAN+rVV10 converged them, and any other method is a single point on those. This sort of step hasn't been checked against measurements. Where 17 of our saddles' energies from the gas were set against experiments, mostly for small molecules on silicon and metals, r²SCAN+rVV10 was off by 0.38 eV on average (70% of their mean size), and too low in 16. On the same structures the error was 0.30 eV (55%) in rev-vdW-DF2, 0.28 eV (51%) in RPBE. RPBE has no dispersion term, so can put a state that dispersion binds, as it does a large adsorbed molecule, far too high. The methods' agreement is therefore also counted without it. A value “on a cluster” is a hybrid's on the slab, corrected to the named method on a cluster that is cut from it, and so isn't independent of that hybrid's."}], "members": [{"member": "GeH₂* → Ge* + H₂(g)", "r²SCAN+rVV10": 0.77, "HSE06-D3(BJ)": 0.75, "rev-vdW-DF2": 0.38, "RPBE": 0.33}, {"member": "SiHCl* → Si* + HCl(g)", "r²SCAN+rVV10": 2.43, "CCSD(T) on a cluster": 2.23, "HSE06-D3(BJ)": 2.35, "rev-vdW-DF2": 2.07, "RPBE": 1.84, "ωB97M-V on a cluster": 2.28}, {"member": "SiH₂* → Si* + H₂(g)", "note": "Its own record lists a doubt.", "r²SCAN+rVV10": 1.6, "CCSD(T) on a cluster": 1.59, "HSE06-D3(BJ)": 1.56, "rev-vdW-DF2": 1.25, "RPBE": 1.19, "ωB97M-V": 1.64}], "agreement": {"margin": 0.03, "all methods but RPBE and CCSD(T) on a cluster and ωB97M-V on a cluster": {"on_each_member's_sign": {"agree": 3, "disagree": 0}, "on_each_pair's_order": {"agree": 3, "disagree": 0}}, "all methods": {"on_each_member's_sign": {"agree": 3, "disagree": 0}, "on_each_pair's_order": {"agree": 3, "disagree": 0}}, "HSE06-D3(BJ) against r²SCAN+rVV10": {"on_each_member's_sign": {"agree": 3, "disagree": 0}, "on_each_pair's_order": {"agree": 3, "disagree": 0}, "mean_difference": -0.0467, "mean_absolute_difference_as_percent_of_the_mean_size": 2.9, "mean_absolute_difference_in_changes_between_members_as_percent_of_their_mean_size": 3.6}, "rev-vdW-DF2 against r²SCAN+rVV10": {"on_each_member's_sign": {"agree": 3, "disagree": 0}, "on_each_pair's_order": {"agree": 3, "disagree": 0}, "mean_difference": -0.367, "mean_absolute_difference_as_percent_of_the_mean_size": 22.9, "mean_absolute_difference_in_changes_between_members_as_percent_of_their_mean_size": 2.4}, "RPBE against r²SCAN+rVV10": {"on_each_member's_sign": {"agree": 3, "disagree": 0}, "on_each_pair's_order": {"agree": 3, "disagree": 0}, "mean_difference": -0.48, "mean_absolute_difference_as_percent_of_the_mean_size": 30.0, "mean_absolute_difference_in_changes_between_members_as_percent_of_their_mean_size": 10.8}, "CCSD(T) on a cluster against r²SCAN+rVV10": {"on_each_member's_sign": {"agree": 2, "disagree": 0}, "on_each_pair's_order": {"agree": 1, "disagree": 0}, "mean_difference": -0.105, "mean_absolute_difference_as_percent_of_the_mean_size": 5.2, "mean_absolute_difference_in_changes_between_members_as_percent_of_their_mean_size": 22.9}}}]}